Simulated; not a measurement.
{"formula": "Zr4VN4", "space_group": "I4/m", "property": "electric field gradients and quadrupole couplings", "method": {"name": "r²SCAN", "program": "dft", "known_error": "In our tests on 74 crystals, none a known magnet or with a U, 83 quadrupole couplings lay typically 10% from the measured ones, but small ones can be far off, and in four salts with nearly degenerate d orbitals Fe's Mössbauer splittings were mostly 1.6 to 3 times too large."}, "notes": ["The gradients are for atoms at rest. Vzz is the tensor's principal value of largest size. A coupling is the size of eQVzz/h, for the isotope's tabulated quadrupole moment Q (Stone, IAEA, INDC(NDS)-0833, 2021).", "The gradients are those of the magnetic state, whose order, uneven filling of the orbitals or slight distortion can give a site a gradient or an asymmetry that the structure's symmetry forbids. Where it makes a site's atoms differ, the largest is given. An NQR line leaves out the hyperfine field of that order, which would split it.", "The remaining notes are on the crystal's structure and ground state.", "r²SCAN can give a metal moments that are too large, or that the real one lacks, and can choose the wrong order."], "caution": "Some of these results are doubtful; see the notes after them.", "structure": {"cell": {"a": 7.047, "c": 4.612}, "sites": [["Zr", "8h", 0.1959, 0.394, 0], ["V", "2a", 0, 0, 0], ["N", "8h", 0.0973, 0.705, 0]], "relaxed_in": "r²SCAN", "starting_structure": "a guess, made by putting other elements into a known structure and scaling its cell"}, "values": {"sites": {"Zr": {"Vzz_1e21_V_per_m2": -2.79, "asymmetry": 0.11, "isotope": "91Zr", "quadrupole_coupling_size_MHz": 11.9, "highest_NQR_line_MHz": 3.55}, "V": {"Vzz_1e21_V_per_m2": -2.5, "asymmetry": 0.0, "Vzz_axis": "along c", "isotope": "51V", "quadrupole_coupling_size_MHz": 3.14, "highest_NQR_line_MHz": 0.673}, "N": {"Vzz_1e21_V_per_m2": -0.97, "asymmetry": 0.74, "isotope": "14N", "quadrupole_coupling_size_MHz": 0.477, "highest_NQR_line_MHz": 0.446}}}, "ground_state": {"method": "r²SCAN", "program": "dft", "energy_above_hull_meV_per_atom": 100, "magnetic_order": "antiferromagnetic", "kind_of_order_is_decided_in_this_method": false}, "notes_on_the_results": {"notes": ["By Löwdin's projections, V's d orbitals hold 3.81 electrons, and dxy + dx²−y² − (dxz + dyz)/2 − dz² is −0.49, with z along the axis of Vzz. These counts move charge from anions to cations, so they compare only between sites with like neighbours, and to about 0.03 electron. A positive imbalance makes Vzz more positive, but uneven p orbitals, which aren't counted, often outweigh it.", "At Zr and N, a coarser mesh of k-points may change the gradient by up to a quarter, or by 0.04 × 10²¹ V/m² where it is small.", "The remaining notes are on the crystal's structure and ground state.", "The magnetic order is undecided, since the lowest states are too close to rank with confidence.", "The ground state's bands, in r²SCAN, touch or overlap only slightly, and that functional can close a real gap."]}, "run_times": {"this_property": ["r²SCAN single point with electric field gradients, 2 runs (36 atoms, spin-polarised): 29 s (108 k-points) and 35 s (216 k-points) on 16 vCPUs (AMD EPYC).", "r²SCAN single point (36 atoms, 192 k-points, spin-polarised): 61 s on 16 vCPUs (AMD EPYC).", "Together these used 33 vCPU-minutes."]}}